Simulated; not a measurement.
{"formula": "Ra3Nb2S7", "space_group": "I4/mmm", "property": "relaxed structure and formation energy", "method": {"name": "r²SCAN+rVV10", "program": "dft", "known_error": "On compounds with a large volume per atom in our tests, it missed measured formation enthalpies by 0.06 eV per atom and volumes by 1.7% on average."}, "notes": ["A learned potential took the relaxation's first steps, and DFT finished it. No distortion of lower symmetry was looked for, except any that an order of spins or orbitals brings, so the crystal may be unstable against one.", "The values with spin–orbit coupling rest on a further run, with no atom moved. All the others leave it out.", "The hull is built from a list of measured and predicted phases of these elements, in the same method. Most of those were relaxed by a learned potential and then loosely by DFT, which in a few left the potential's cell as it was.", "In our tests the cohesive energies of 22 transition metals missed by 0.4 eV per atom on average, and a compound carries its elements' errors in proportion.", "The states at the Fermi level are averaged over about 0.1 eV.", "A label such as Ra1 counts that element's sites, in the structure's order.", "The formation energy is relative to bcc Ra, bcc Nb and orthorhombic S₈.", "Our list of phases has no other structure of this formula, so none was compared.", "Nearly all the compounds of Ra from which the hull is built are copies of like elements' compounds, so a missing competing phase is likelier than usual.", "Radium has no stable isotope, so this crystal is radioactive."], "structure": {"cell": {"a": 4.86, "c": 25.89}, "sites": [["Ra", "2a", 0, 0, 0], ["Ra", "4e", 0, 0, 0.1832], ["Nb", "4e", 0, 0, 0.4056], ["S", "2b", 0, 0, 0.5], ["S", "4e", 0, 0, 0.3068], ["S", "8g", 0, 0.5, 0.0946]], "relaxed_in": "r²SCAN+rVV10", "before_relaxation": {"source": "a guess, made by putting other elements into another crystal's structure, with its cell estimated from like compounds, by learned potentials and a fit to DFT's volumes", "space_group": "I4/mmm", "cell": {"a": 4.888, "c": 26.178}, "sites": [["Ra", "2a", 0, 0, 0], ["Ra", "4e", 0, 0, 0.1813], ["Nb", "4e", 0, 0, 0.4062], ["S", "2b", 0, 0, 0.5], ["S", "4e", 0, 0, 0.3084], ["S", "8g", 0, 0.5, 0.0935]]}}, "values": {"formation_energy_eV_per_atom": -1.83, "energy_above_hull_meV_per_atom": 18, "cohesive_energy_eV_per_atom": 5.17, "band_gap_eV": 0.0, "states_at_fermi_level_per_eV_per_atom": 0.23, "unenhanced_sommerfeld_coefficient_mJ_per_K2_per_mol_of_atoms": 0.53, "density_g_per_cm3": 5.91, "volume_Å3_per_atom": 25.48, "magnetic_order": "none", "formation_energy_with_spin_orbit_eV_per_atom": -1.828, "band_gap_with_spin_orbit_eV": 0.0, "states_at_fermi_level_with_spin_orbit_per_eV_per_atom": 0.23, "dimensions_of_bonding": 3, "is_polar": false, "nearest_neighbours_Å": {"Nb–S": 2.43, "Ra–S": 3.2}, "neighbours": {"Ra1": "12 S (4 at 3.44 and 8 at 3.45 Å) [RaS₁₂ cuboctahedron]", "Ra2": "9 S (1 at 3.20, 4 at 3.34 and 4 at 3.45 Å)", "Nb": "6 S (4 at 2.43, 1 at 2.44 and 1 at 2.56 Å) [NbS₆ octahedron]", "S1": "2 Nb at 2.44 Å (180° apart) and 4 Ra at 3.44 Å", "S2": "1 Nb at 2.56 Å and 5 Ra (1 at 3.20 and 4 at 3.45 Å)", "S3": "2 Nb at 2.43 Å (180° apart) and 4 Ra (2 at 3.34 and 2 at 3.45 Å)"}, "lowest_mixture_of_other_formulas": [{"formula": "RaNbS3", "space_group": "P6_3/mmc", "share_of_atoms": 0.833, "formation_energy_eV_per_atom": -1.759, "structure_is_by_analogy": true}, {"formula": "RaS", "space_group": "Fm-3m", "share_of_atoms": 0.167, "formation_energy_eV_per_atom": -2.289, "structure_is_by_analogy": true}], "energy_above_that_mixture_meV_per_atom": 18}, "notes_on_the_results": {"notes": ["Through its 12 S, Ra1 shares faces with 6 Ra and 8 Nb, and corners with 12 Ra. Through its 9 S, Ra2 shares faces with 5 Ra and 4 Nb, edges with 4 Ra, and corners with 8 Ra and 1 Nb. Through its 6 S, Nb shares faces with 8 Ra, and corners with 1 Ra and 5 Nb (Nb–S–Nb 180°).", "The relaxed crystal is itself among the listed phases, one built by analogy with a form of Ba₃Nb₂S₇.", "No lower state came from starting with parallel or opposed spins. The first, coarse run had moments, which died in the relaxation."]}, "run_times": {"relaxation_and_ground_state": ["The learned potential PET-MAD, first guess at the structure, which DFT may not use (12 atoms): 14 s on 4 vCPUs (AMD EPYC).", "r²SCAN+rVV10 single point, 9 runs (12 atoms): from 34 s (100 k-points, light settings) to 2.5 min (100 k-points, spin-polarised, light settings) on 4 vCPUs (Intel Xeon), summing to 12 min.", "r²SCAN+rVV10 single point, 4 runs (24 atoms, spin-polarised, light settings): from 47 s (64 k-points) to 79 s (50 k-points) on 16 vCPUs (Intel Xeon), summing to 4.7 min.", "r²SCAN+rVV10 relaxation, 3 runs (12 atoms): from 66 s (288 k-points, 5 steps) to 3.5 min (128 k-points, spin-polarised, 7 steps) on 16 vCPUs (Intel Xeon), summing to 7.1 min.", "r²SCAN+rVV10 single point with band energies (12 atoms, 144 k-points, bands at 91 k-points): 23 s on 16 vCPUs (Intel Xeon).", "r²SCAN+rVV10 single point with density of states (12 atoms, 72 k-points, 576-point k-mesh for the density of states): 10 s on 16 vCPUs (AMD EPYC).", "r²SCAN+rVV10+SOC single point with density of states (12 atoms, 72 k-points, 576-point k-mesh for the density of states): 2.3 min on 16 vCPUs (Intel Xeon).", "Together these used 4.7 vCPU-hours."]}}